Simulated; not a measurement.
{"formula": "SrFeTa2N4", "space_group": "Cmcm", "property": "electric field gradients and quadrupole couplings", "method": {"name": "r²SCAN", "program": "dft", "known_error": "In our tests on 74 crystals, none a known magnet or with a U, 83 quadrupole couplings lay typically 10% from the measured ones, but small ones can be far off, and in four salts with nearly degenerate d orbitals Fe's Mössbauer splittings were mostly 1.6 to 3 times too large."}, "notes": ["The gradients are for atoms at rest. Vzz is the tensor's principal value of largest size. A coupling is the size of eQVzz/h, for the isotope's tabulated quadrupole moment Q (Stone, IAEA, INDC(NDS)-0833, 2021). A site's number counts its element's sites in the structure's order.", "Spin–orbit coupling is left out, which can move the gradients at and beside Ta. In our tests it moved some heavy elements' by next to nothing, and Bi's in Bi₂Se₃ by over half.", "The gradients are those of the magnetic state, whose order, uneven filling of the orbitals or slight distortion can give a site a gradient or an asymmetry that the structure's symmetry forbids. Where it makes a site's atoms differ, the largest is given. An NQR line leaves out the hyperfine field of that order, which would split it.", "The remaining notes are on the crystal's structure and ground state.", "r²SCAN can give a metal moments that are too large, or that the real one lacks, and can choose the wrong order.", "r²SCAN puts the magnetic metals Cr, Fe and Co too low in energy beside many of their compounds, so this crystal's energy above the hull may be too high."], "caution": "Some of these results are doubtful; see the notes after them.", "structure": {"cell": {"a": 3.159, "b": 10.895, "c": 10.858}, "sites": [["Sr", "4c", 0, 0.1065, 0.25], ["Fe", "4c", 0, 0.8388, 0.25], ["Ta", "8f", 0, 0.3693, 0.0528], ["N", "4a", 0, 0, 0], ["N", "4c", 0, 0.4336, 0.25], ["N", "8f", 0, 0.2667, 0.6052]], "relaxed_in": "r²SCAN", "starting_structure": "a calculated one from the Alexandria database"}, "values": {"sites": {"Sr": {"Vzz_1e21_V_per_m2": -5.29, "asymmetry": 0.56, "isotope": "87Sr", "quadrupole_coupling_size_MHz": 39.0, "highest_NQR_line_MHz": 6.33}, "Fe": {"Vzz_1e21_V_per_m2": 2.55, "asymmetry": 0.96}, "Ta": {"Vzz_1e21_V_per_m2": -10.3, "asymmetry": 0.58, "isotope": "181Ta", "quadrupole_coupling_size_MHz": 789, "highest_NQR_line_MHz": 163}, "N1": {"Vzz_1e21_V_per_m2": -0.93, "asymmetry": 0.88, "Vzz_axis": "at 77° to its shortest bond (to Ta)", "isotope": "14N", "quadrupole_coupling_size_MHz": 0.461, "highest_NQR_line_MHz": 0.447}, "N2": {"Vzz_1e21_V_per_m2": 0.92, "asymmetry": 0.95, "Vzz_axis": "along a", "isotope": "14N", "quadrupole_coupling_size_MHz": 0.453, "highest_NQR_line_MHz": 0.448}, "N3": {"Vzz_1e21_V_per_m2": 0.4, "asymmetry": 0.75, "Vzz_axis": "at 26° to its shortest bond (to Fe)", "isotope": "14N", "quadrupole_coupling_size_MHz": 0.197, "highest_NQR_line_MHz": 0.184}}}, "ground_state": {"method": "r²SCAN", "program": "dft", "energy_above_hull_meV_per_atom": 132, "magnetic_order": "antiferromagnetic"}, "notes_on_the_results": {"notes": ["By Löwdin's projections, N1's p orbital along the axis of Vzz holds 1.44 electrons, and the two across it 1.40 each on average; N2's p orbital along the axis of Vzz holds 1.39 electrons, and the two across it 1.44 each on average; N3's p orbital along the axis of Vzz holds 1.41 electrons, and the two across it 1.42 each on average. These counts move charge from anions to cations, so they compare only between sites with like neighbours, and to about 0.03 electron. In our tests an imbalance of under 0.2 electron followed the gradient poorly.", "At Sr, Fe and Ta, a coarser mesh of k-points may change the gradient by up to a quarter, or by 0.04 × 10²¹ V/m² where it is small.", "Where the asymmetry is near 1, Vzz's sign and axis say little.", "The remaining notes are on the crystal's structure and ground state.", "In its magnetic order, a distortion strains the crystal by up to 0.2% and shifts atoms by up to 0.02 Å, which is averaged out in the structure that is given.", "The ground state's bands, in r²SCAN, touch or overlap only slightly, and that functional can close a real gap."]}, "run_times": {"this_property": ["r²SCAN single point with electric field gradients, 2 runs (32 atoms, spin-polarised): 41 s (280 k-points) and 62 s (140 k-points) on 16 vCPUs.", "r²SCAN single point (32 atoms, 240 k-points, spin-polarised): 2.0 min on 16 vCPUs (Intel Xeon).", "Together these used 59 vCPU-minutes."]}}